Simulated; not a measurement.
{"formula": "CrTi3Te8", "space_group": "R-3m", "property": "band gap", "method": {"name": "HSE06, without phonons or spin–orbit coupling", "program": "dft", "known_error": "In our tests HSE06 left no gap in two magnets that are measured to have one of about 1 eV or more."}, "notes": ["The calculation keeps the crystal's symmetry, so it could miss a gap that needs orbitals or charges to order, or atoms to pair.", "The remaining notes are on the crystal's structure and ground state.", "r²SCAN+rVV10 can give a metal moments that are too large, or that the real one lacks, and can choose the wrong order."], "structure": {"cell": {"a": 7.509, "c": 20.596}, "sites": [["Cr", "3a", 0, 0, 0], ["Ti", "9e", 0.5, 0, 0], ["Te", "6c", 0, 0, 0.2501], ["Te", "18h", 0.1649, 0.8351, 0.0824]], "relaxed_in": "r²SCAN+rVV10", "starting_structure": "a guess, made by putting other elements into a known structure and scaling its cell"}, "values": {"band_gap_eV": 0.0}, "ground_state": {"method": "r²SCAN+rVV10", "program": "dft", "energy_above_hull_meV_per_atom": 14, "band_gap_eV": 0.0, "band_gap_with_spin_orbit_eV": 0.0, "magnetic_order": "antiferromagnetic"}, "notes_on_the_results": {"notes": ["The remaining notes are on the crystal's structure and ground state.", "The crystal's relaxation began in space group C2/m with 12 atoms in the primitive cell, and ended within 0.03 Å of the higher symmetry of space group R-3m."]}, "run_times": {"this_property": ["HSE06 single point with band energies, 2 runs (24 atoms, 24 k-points, bands at 9 k-points, spin-polarised): 4.3 to 7.5 min each on 32 vCPUs.", "PBEsol+U single point, 6 runs (24 atoms, 6 k-points, spin-polarised): 11 to 25 s each on 4 vCPUs, summing to 1.9 min.", "PBEsol+U search for the lowest filling of the orbitals (24 atoms, 6 k-points, spin-polarised, light settings): 2.5 min on 4 vCPUs (Intel Xeon).", "Together these used 6.6 vCPU-hours."]}}